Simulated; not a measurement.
{"formula": "Ag2InBS4", "space_group": "I-4", "property": "point defect", "of": {"defect": "Sn on In's site"}, "method": {"name": "HSE06 supercell at one k-point, with the atoms held where r²SCAN left them after a search in PBEsol, and corrected for its size", "program": "VASP 6.6.1, with our DFT code for the band gap and the permittivities, and pydefect 0.10.1 for the correction"}, "notes": ["Charges from +1 to −1 were calculated, in a supercell of 48 atoms whose images lie 10.3 Å apart. There, at one mean-value k-point, away from Γ, VASP relaxed ten defect structures with PBEsol, and then, with r²SCAN, the best at each charge that the defect held. A relaxation stops, often at its first step in the second functional, once it is predicted to gain under 4 meV more in the first or 8 meV in the second, and that gain is counted. One that runs out of steps may have up to 50 meV left. The size correction (after Kumagai and Oba) uses a static permittivity of 9.6 to 10.1 by axis.", "Only the nearest neighbours are listed, so longer bonds may be left out.", "The remaining notes are on the crystal's structure and ground state.", "r²SCAN puts Cu's and Ag's filled d levels too high, so such a compound's gap is typically 0.6 to 1.1 eV too narrow, and can close."], "values": {"host_band_gap_eV": 2.15, "stable_charges": [1, -1], "further_charges_may_be_stable": true, "transition_levels": [{"charges": "+1/-1", "above_valence_band_eV": 1.54, "below_conduction_band_eV": 0.61}]}, "structure": {"cell": {"a": 5.657, "c": 10.108}, "sites": [["Ag", "2a", 0, 0, 0], ["Ag", "2c", 0, 0.5, 0.25], ["In", "2b", 0, 0, 0.5], ["B", "2d", 0, 0.5, 0.75], ["S", "8g", 0.1993, 0.2954, 0.6437]], "relaxed_in": "r²SCAN", "starting_structure": "a calculated one, made by putting other elements into a structure from the Materials Project or the Crystallography Open Database and relaxing it with the learned potential PET-OMat"}, "ground_state": {"method": "r²SCAN", "program": "our DFT code", "energy_above_hull_meV_per_atom": 23, "magnetic_order": "none"}, "notes_on_the_results": {"notes": ["VASP then ran HSE06 on three of the defect's structures and on the perfect cell, with the atoms held. Those are the states that were stable in r²SCAN or might become so, and the hybrid hasn't tested any other charge. The valence-band top is the perfect cell's highest level, moved by r²SCAN's step from its k-point to the true top, and the gap of 2.1 eV is HSE06's by our DFT code.", "As the Fermi level rises through the gap, the defect's charge goes from +1 to −1. (+1/−1) lies 1.54 eV above the valence-band top and 0.61 eV below the conduction-band bottom. It takes more than one electron at once, but there the charge 0 lies 0.02 eV higher, so near that a negative U isn't shown.", "Counting from the valence-band top, the study from r²SCAN's energies, in the same gap, has (+1/−1) at 1.47 eV.", "At a charge of +1, it has 4 S at 2.45 Å, where In had 4 S at 2.48 Å. At a charge of −1, it has 4 S at 2.60 to 3.11 Å, where In had 4 S at 2.48 Å, and lies 0.4 Å off the site, and one S atom has moved 1.1 Å away from the defect's site."], "on_the_method": {"known_error": "Twenty donors' levels were 0.13 eV from measured ones on average, but the eight deeper than 0.1 eV were 0.3 off and the worst 1.2."}}, "run_times": {"this_property": ["Our DFT code, r²SCAN single point (8 atoms, 4×4×4 k-mesh): 4 s on 4 vCPUs (AMD EPYC 9R45).", "Our DFT code, HSE06 single point with band energies (8 atoms, 5×5×5 k-mesh, bands at 2 k-points): 61 s on 16 vCPUs (AMD EPYC).", "Our DFT code, r²SCAN single point with band energies (8 atoms, 5×5×5 k-mesh, bands at 4 k-points): 8 s on 4 vCPUs (AMD EPYC).", "Our DFT code, r²SCAN DFPT Γ-point phonons, permittivity and Born charges with their ground state (8 atoms, 5×5×5 k-mesh, further k-points of its own for the field's response): 37 s on 16 vCPUs (AMD EPYC).", "pydefect, finite-size charge corrections, 17 runs: 2 to 3 s each on 4 vCPUs, summing to 37 s.", "Its runs, timed or not, include those on the perfect crystal, and the semilocal search for the defect's structures."]}}